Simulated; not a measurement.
{"formula": "C6H6BClO2", "space_group": "P2_1/c", "property": "electric field gradients and quadrupole couplings", "method": {"name": "r²SCAN+rVV10", "program": "dft", "known_error": "In our tests on 74 crystals, 83 quadrupole couplings of various elements lay typically 10% from the measured ones, and within 25% four times in five, though small ones can be far off."}, "notes": ["The gradients are for atoms at rest. Vzz is the tensor's principal value of largest size. A coupling is the size of eQVzz/h, for the isotope's tabulated quadrupole moment Q (Stone, IAEA, INDC(NDS)-0833, 2021). A site's number counts its element's sites in the structure's order.", "Our tests had no ²H. Where water or a CH₃, NH₃ or NH₄ group turns, a measured coupling is an average, and can be far smaller.", "The remaining notes are on the crystal's structure and ground state.", "In a crystal of molecules, the gap in r²SCAN+rVV10 was typically 35 to 45% narrower than by G₀W₀ in our tests."], "caution": "The crystal's structure or ground state is in some doubt; see the notes after the results.", "values": {"sites": {"C1": {"Vzz_1e21_V_per_m2": -3.75, "asymmetry": 0.51}, "C2": {"Vzz_1e21_V_per_m2": 2.61, "asymmetry": 0.28}, "C3": {"Vzz_1e21_V_per_m2": 2.56, "asymmetry": 0.26}, "C4": {"Vzz_1e21_V_per_m2": 3.36, "asymmetry": 0.05}, "C5": {"Vzz_1e21_V_per_m2": 3.2, "asymmetry": 0.13}, "C6": {"Vzz_1e21_V_per_m2": 3.18, "asymmetry": 0.46}, "H1": {"Vzz_1e21_V_per_m2": 2.84, "asymmetry": 0.07, "isotope": "2H", "quadrupole_coupling_size_MHz": 0.196, "highest_NQR_line_MHz": 0.15}, "H2": {"Vzz_1e21_V_per_m2": 2.88, "asymmetry": 0.07, "isotope": "2H", "quadrupole_coupling_size_MHz": 0.199, "highest_NQR_line_MHz": 0.153}, "H3": {"Vzz_1e21_V_per_m2": 2.84, "asymmetry": 0.05, "isotope": "2H", "quadrupole_coupling_size_MHz": 0.196, "highest_NQR_line_MHz": 0.149}, "H4": {"Vzz_1e21_V_per_m2": 2.84, "asymmetry": 0.07, "isotope": "2H", "quadrupole_coupling_size_MHz": 0.196, "highest_NQR_line_MHz": 0.151}, "H5": {"Vzz_1e21_V_per_m2": 3.26, "asymmetry": 0.06, "isotope": "2H", "quadrupole_coupling_size_MHz": 0.225, "highest_NQR_line_MHz": 0.173}, "H6": {"Vzz_1e21_V_per_m2": 3.13, "asymmetry": 0.1, "isotope": "2H", "quadrupole_coupling_size_MHz": 0.216, "highest_NQR_line_MHz": 0.167}, "B": {"Vzz_1e21_V_per_m2": 3.07, "asymmetry": 0.44, "isotope": "11B", "quadrupole_coupling_size_MHz": 3.02, "highest_NQR_line_MHz": 1.56}, "O1": {"Vzz_1e21_V_per_m2": 9.63, "asymmetry": 0.4, "isotope": "17O", "quadrupole_coupling_size_MHz": 5.96, "highest_NQR_line_MHz": 1.74}, "O2": {"Vzz_1e21_V_per_m2": 9.72, "asymmetry": 0.36, "isotope": "17O", "quadrupole_coupling_size_MHz": 6.02, "highest_NQR_line_MHz": 1.76}, "Cl": {"Vzz_1e21_V_per_m2": 34.6, "asymmetry": 0.14, "Vzz_axis": "towards a neighbouring C", "isotope": "35Cl", "quadrupole_coupling_size_MHz": 68.3, "highest_NQR_line_MHz": 34.3}}}, "structure": {"cell": {"a": 13.762, "b": 5.995, "c": 8.552, "beta": 99.07}, "sites": [["C", "4e", 0.1491, 0.1569, 0.2277], ["C", "4e", 0.1544, 0.5531, 0.6606], ["C", "4e", 0.2195, 0.2296, 0.3517], ["C", "4e", 0.2334, 0.6895, 0.7179], ["C", "4e", 0.2969, 0.0887, 0.4091], ["C", "4e", 0.3061, 0.6225, 0.8429], ["H", "4e", 0.0978, 0.6078, 0.5656], ["H", "4e", 0.2134, 0.1063, 0.9019], ["H", "4e", 0.238, 0.6472, 0.1649], ["H", "4e", 0.3514, 0.1469, 0.5063], ["H", "4e", 0.4306, 0.6597, 0.1257], ["H", "4e", 0.4653, 0.0539, 0.8575], ["B", "4e", 0.3932, 0.7182, 0.4033], ["O", "4e", 0.415, 0.5505, 0.3054], ["O", "4e", 0.4511, 0.7364, 0.5482], ["Cl", "4e", 0.0528, 0.1662, 0.6547]], "relaxed_in": "r²SCAN+rVV10", "starting_structure": "a measured one from the Crystallography Open Database"}, "ground_state": {"method": "r²SCAN+rVV10", "program": "dft", "energy_above_hull_meV_per_atom": 185, "magnetic_order": "none"}, "notes_on_the_results": {"notes": ["Among the atoms of Cl, Vzz lies along 2 different directions.", "By Löwdin's projections, Cl's p orbital along the axis of Vzz holds 1.28 electrons, and the two across it 1.93 each on average. These counts move charge from anions to cations, so they compare only between sites with like neighbours, and to about 0.03 electron. In our tests such counts followed large changes of a gradient, but not always those of about 10%.", "The remaining notes are on the crystal's structure and ground state.", "Its volume ends 8% smaller and its cell's a ends 6% shorter than in the measured structure from which it began. The calculation leaves out thermal and zero-point expansion."]}, "run_times": {"this_property": ["r²SCAN+rVV10 single point with electric field gradients (64 atoms, 60 k-points): 19 s on 16 vCPUs (AMD EPYC).", "r²SCAN+rVV10 single point (64 atoms, 60 k-points): 50 s on 16 vCPUs (Intel Xeon).", "Together these used 18 vCPU-minutes."]}}